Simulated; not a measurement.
{"material": "WSe₂ on GeH", "family": "stacked monolayers of unlike semiconductors", "design": {"first": "GeH", "second": "WSe2"}, "what": "The band offsets of one monolayer on another. The barrier for an electron is the second sheet's conduction edge less the first's, and for a hole the first's valence edge less the second's. Where a sheet's two faces are of different elements, the one named last faces the other sheet. A polar sheet's free structure may be given either way up. No sheet's stability was tested. Structures are Cartesian, in Å.", "method": "Each free sheet is relaxed in r²SCAN+rVV10 within its structure type, after a rough relaxation in PBEsol. Its band edges against the vacuum are HSE06's, with r²SCAN's shift by spin–orbit coupling. A slightly strained common cell, relaxed in r²SCAN+rVV10, adds the dipole that joining makes. It stands for a twisted or incommensurate stack, on which the spacing and binding depend. The sheets' mixing of states and screening of each other are left out, as are excitons, and an alloy is one ordered cell. All is in VASP, without spin polarisation.", "check_against_measurements": {"summary": "No barrier for electrons was scored against a measurement in this family. Five between dichalcogenides of Mo, W or Pt were missed by 0.07 eV on average (Baranowski 2017, Li 2021, Catanzaro 2023, Zhao 2024, Zhang 2025). The one that was found for another sheet, from MoS₂ into BN, is converted from two measurements for holes that disagree (Xing 2020, Huberich 2026), and the calculation is 1.3 eV under their mean. The barrier for holes failed its check, mostly through doubtful measurements that it missed by up to 2.8 eV, as from WSe₂ into SnS₂ (Zribi 2019). It was 0.4 to 0.5 eV too small into BN from three dichalcogenides (Ulstrup 2019, Sushko 2020, Magorrian 2022), and 0.4 too large from MoSe₂ into PbI₂ (Xiao 2020). From WS₂ into GaS it is 0.97 eV, against 0.58 for stoichiometric GaS and 0.92 for a sulphur-poor film (Lu 2021). The least change below is a guess from those misses. No binding energy was checked.", "properties": {"barrier for electrons": {"bar": "unchecked", "least_change_taken_as_resolved": "0.6 eV"}}, "failed": {"barrier for holes": "an error in a change of 1.12 eV, against a bar of 0.35 and 1.07 for predicting no change, mostly through three doubtful measurements among nine"}}, "caution": "Some of these results are doubtful; see the notes after them.", "first": {"name": "GeH", "formula": "GeH", "structure_type": "a honeycomb capped on both sides", "edges_against_the_facing_vacuum_eV": {"r2SCAN": {"valence": -5.007, "conduction": -3.434}, "HSE06": {"valence": -5.224, "conduction": -3.176}, "HSE06_with_spin_orbit_shift": {"valence": -5.13, "conduction": -3.178}}, "edges_in_this_cell's_zone": ["Γ", "Γ"], "gap_eV": 1.952, "least_direct_gap_eV": 1.952, "vacuum_rise_from_far_to_facing_side_eV": -0.0, "before_relaxing": {"symbols": ["H", "Ge", "Ge", "H"], "cell": [[4.008, 0.0, 0.0], [-2.004, 3.47103, 0.0], [0.0, 0.0, 17.656641]], "positions": [[0.0, 0.0, 7.0], [0.0, 0.0, 8.51], [-0.0, 2.31402, 9.146641], [-0.0, 2.31402, 10.656641]]}, "relaxed": {"symbols": ["H", "Ge", "Ge", "H"], "cell": [[3.999243, 0.0, 0.0], [-1.999622, 3.463446, 0.0], [0.0, 0.0, 17.814581]], "positions": [[0.0, 0.0, 7.0], [0.0, 0.0, 8.537005], [0.0, 2.308964, 9.277576], [0.0, 2.308964, 10.814581]]}}, "second": {"name": "WSe2", "formula": "WSe2", "structure_type": "trigonal prisms, like MoS₂", "edges_against_the_facing_vacuum_eV": {"r2SCAN": {"valence": -5.308, "conduction": -3.622}, "HSE06": {"valence": -5.493, "conduction": -3.472}, "HSE06_with_spin_orbit_shift": {"valence": -5.248, "conduction": -3.527}}, "edges_in_this_cell's_zone": ["K", "K"], "gap_eV": 1.72, "least_direct_gap_eV": 1.72, "vacuum_rise_from_far_to_facing_side_eV": -0.0, "before_relaxing": {"symbols": ["Se", "W", "Se"], "cell": [[3.3667, 0.0, 0.0], [-1.68335, 2.915648, 0.0], [0.0, 0.0, 17.362545]], "positions": [[-0.0, 1.943765, 7.0], [0.0, 0.0, 8.681272], [-0.0, 1.943765, 10.362545]]}, "relaxed": {"symbols": ["Se", "W", "Se"], "cell": [[3.304491, 0.0, 0.0], [-1.652245, 2.861773, 0.0], [0.0, 0.0, 17.333978]], "positions": [[-0.0, 1.907849, 7.0], [-0.0, 0.0, 8.666989], [-0.0, 1.907849, 10.333978]]}}, "alignment": "type II, with electrons in WSe₂ and holes in GeH, 1.60 eV apart", "barriers_from_first_into_second_eV": {"electron": -0.356, "hole": 0.125}, "stack": {"principal_strains": [[-0.0035, -0.0035], [0.0035, 0.0035]], "spacing_A": 2.711, "rigid_binding_meV_per_A2": 10.0, "rise_of_second_sheet_by_the_dipole_eV": -0.006, "before_relaxing": {"symbols": ["H", "Ge", "Ge", "H", "H", "Ge", "Ge", "H", "H", "Ge", "Ge", "H", "H", "Ge", "Ge", "H", "H", "Ge", "Ge", "H", "H", "Ge", "Ge", "H", "H", "Ge", "Ge", "H", "H", "Ge", "Ge", "H", "H", "Ge", "Ge", "H", "Se", "W", "Se", "Se", "W", "Se", "Se", "W", "Se", "Se", "W", "Se", "Se", "W", "Se", "Se", "W", "Se", "Se", "W", "Se", "Se", "W", "Se", "Se", "W", "Se", "Se", "W", "Se", "Se", "W", "Se", "Se", "W", "Se", "Se", "W", "Se"], "cell": [[11.956193, 0.0, 0.0], [-5.978097, 10.354366, 0.0], [0.0, 0.0, 23.866559]], "positions": [[0.0, 0.0, 7.0], [0.0, 0.0, 8.537005], [0.0, 2.30097, 9.277576], [0.0, 2.30097, 10.814581], [-1.992699, 3.451455, 7.0], [-1.992699, 3.451455, 8.537005], [-1.992699, 5.752426, 9.277576], [-1.992699, 5.752426, 10.814581], [-3.985398, 6.902911, 7.0], [-3.985398, 6.902911, 8.537005], [-3.985397, 9.203881, 9.277576], [-3.985397, 9.203881, 10.814581], [3.985398, 0.0, 7.0], [3.985398, 0.0, 8.537005], [3.985398, 2.30097, 9.277576], [3.985398, 2.30097, 10.814581], [1.992699, 3.451455, 7.0], [1.992699, 3.451455, 8.537005], [1.992699, 5.752426, 9.277576], [1.992699, 5.752426, 10.814581], [-0.0, 6.902911, 7.0], [-0.0, 6.902911, 8.537005], [0.0, 9.203881, 9.277576], [0.0, 9.203881, 10.814581], [7.970795, 0.0, 7.0], [7.970795, 0.0, 8.537005], [7.970796, 2.30097, 9.277576], [7.970796, 2.30097, 10.814581], [5.978096, 3.451455, 7.0], [5.978096, 3.451455, 8.537005], [5.978097, 5.752426, 9.277576], [5.978097, 5.752426, 10.814581], [3.985398, 6.902911, 7.0], [3.985398, 6.902911, 8.537005], [3.985398, 9.203881, 9.277576], [3.985398, 9.203881, 10.814581], [6.74795, 5.479931, 16.866559], [7.207804, 7.338407, 15.19957], [6.74795, 5.479931, 13.532581], [7.667657, 2.293972, 16.866559], [8.127511, 4.152449, 15.19957], [7.667657, 2.293972, 13.532581], [2.609268, 9.462379, 16.866559], [9.047218, 0.96649, 15.19957], [2.609268, 9.462379, 13.532581], [3.528975, 6.276421, 16.866559], [3.988829, 8.134897, 15.19957], [3.528975, 6.276421, 13.532581], [4.448682, 3.090462, 16.866559], [4.908536, 4.948938, 15.19957], [4.448682, 3.090462, 13.532581], [-0.609707, 10.258869, 16.866559], [5.828243, 1.762979, 15.19957], [-0.609707, 10.258869, 13.532581], [0.31, 7.07291, 16.866559], [0.769854, 8.931387, 15.19957], [0.31, 7.07291, 13.532581], [1.229707, 3.886952, 16.866559], [1.689561, 5.745428, 15.19957], [1.229707, 3.886952, 13.532581], [2.149415, 0.700993, 16.866559], [2.609268, 2.559469, 15.19957], [2.149415, 0.700993, 13.532581], [-2.908975, 7.8694, 16.866559], [-2.449122, 9.727876, 15.19957], [-2.908975, 7.8694, 13.532581], [-1.989268, 4.683441, 16.866559], [-1.529414, 6.541918, 15.19957], [-1.989268, 4.683441, 13.532581], [10.886632, 1.497482, 16.866559], [-0.609707, 3.355959, 15.19957], [10.886632, 1.497482, 13.532581], [5.828243, 8.66589, 16.866559], [0.31, 0.17, 15.19957], [5.828243, 8.66589, 13.532581]]}, "relaxed": {"symbols": ["H", "Ge", "Ge", "H", "H", "Ge", "Ge", "H", "H", "Ge", "Ge", "H", "H", "Ge", "Ge", "H", "H", "Ge", "Ge", "H", "H", "Ge", "Ge", "H", "H", "Ge", "Ge", "H", "H", "Ge", "Ge", "H", "H", "Ge", "Ge", "H", "Se", "W", "Se", "Se", "W", "Se", "Se", "W", "Se", "Se", "W", "Se", "Se", "W", "Se", "Se", "W", "Se", "Se", "W", "Se", "Se", "W", "Se", "Se", "W", "Se", "Se", "W", "Se", "Se", "W", "Se", "Se", "W", "Se", "Se", "W", "Se"], "cell": [[11.956193, 0.0, 0.0], [-5.978097, 10.354366, 0.0], [0.0, 0.0, 23.855745]], "positions": [[0.000115, 0.000199, 7.001074], [-2.6e-05, 0.000149, 8.538536], [0.000693, 2.30131, 9.2815], [0.001343, 2.30204, 10.818316], [9.964249, 3.452097, 7.000281], [9.963819, 3.452258, 8.537289], [-1.992492, 5.753874, 9.280522], [-1.992605, 5.755301, 10.81695], [-3.985644, 6.903269, 7.000507], [-3.985061, 6.902983, 8.537694], [-3.985941, 9.204127, 9.282196], [-3.985967, 9.204077, 10.819348], [3.985447, -0.000774, 7.000524], [3.985794, -0.000714, 8.537735], [3.984115, 2.299502, 9.279691], [3.983783, 2.298389, 10.815796], [1.992607, 3.451744, 7.000325], [1.992335, 3.451948, 8.537384], [1.992172, 5.752383, 9.282253], [1.991708, 5.752233, 10.819705], [0.000246, 6.902821, 7.0], [2.1e-05, 6.90294, 8.536881], [0.00087, 9.202789, 9.281109], [0.001456, 9.201973, 10.81786], [7.971077, -0.000629, 7.000265], [7.970739, -0.0005, 8.537263], [7.972234, 2.300675, 9.277254], [7.972616, 2.300997, 10.812066], [5.977649, 3.451418, 7.000409], [5.97807, 3.45134, 8.537606], [5.97649, 5.753471, 9.27925], [5.975116, 5.753442, 10.815128], [3.984595, 6.903156, 7.000234], [3.984592, 6.902953, 8.537224], [3.986284, 9.203775, 9.281646], [3.986758, 9.203548, 10.81856], [6.748178, 5.480069, 16.85484], [7.208221, 7.338832, 15.190783], [6.751221, 5.479014, 13.533027], [7.667826, 2.29411, 16.855745], [8.128257, 4.15219, 15.194273], [7.66536, 2.293082, 13.538134], [2.609134, 9.462179, 16.853529], [9.046404, 0.965594, 15.193165], [2.605899, 9.463412, 13.526754], [3.528866, 6.276664, 16.852948], [3.988825, 8.135249, 15.189315], [3.53109, 6.27755, 13.524762], [4.447925, 3.090521, 16.854917], [4.909434, 4.950791, 15.192762], [4.450821, 3.09428, 13.532478], [-0.609992, 10.258841, 16.854272], [5.827208, 1.763197, 15.19459], [-0.611555, 10.261796, 13.529127], [0.30993, 7.072572, 16.852697], [0.768937, 8.931351, 15.190153], [0.309286, 7.072476, 13.52292], [1.229336, 3.887146, 16.853121], [1.689545, 5.745593, 15.188633], [1.230487, 3.886668, 13.524035], [2.149137, 0.70105, 16.852758], [2.60908, 2.560265, 15.190564], [2.149502, 0.702344, 13.524705], [-2.908976, 7.86984, 16.85326], [-2.449509, 9.727972, 15.190155], [-2.907567, 7.867982, 13.525717], [-1.988921, 4.683366, 16.854025], [-1.528703, 6.54086, 15.189744], [-1.988325, 4.679385, 13.529708], [10.887427, 1.497205, 16.853912], [-0.608889, 3.354816, 15.190797], [10.88405, 1.495142, 13.528204], [5.828392, 8.665506, 16.853185], [0.30985, 0.169287, 15.189705], [5.828837, 8.665497, 13.524402]]}}, "notes_on_the_results": {"warnings": ["One barrier is too near zero for this method to settle the type of alignment."]}, "run_times": ["r²SCAN+rVV10 relaxation of a free sheet in VASP, on 8×8 k-points (4 atoms): 182 s on 16 vCPUs (Intel Xeon).", "r²SCAN and HSE06 bands of a free sheet in VASP, on 12×12 k-points (4 atoms): 106 s on 16 vCPUs (AMD EPYC).", "r²SCAN bands of a free sheet with spin–orbit coupling in VASP, on 24×24 k-points (4 atoms): 219 s on 16 vCPUs (AMD EPYC).", "r²SCAN+rVV10 relaxation of a free sheet in VASP, on 10×10 k-points (3 atoms): 314 s on 16 vCPUs (Intel Xeon).", "r²SCAN and HSE06 bands of a free sheet in VASP, on 18×18 k-points (3 atoms): 209 s on 16 vCPUs (Intel Xeon).", "r²SCAN bands of a free sheet with spin–orbit coupling in VASP, on 36×36 k-points (3 atoms): 575 s on 16 vCPUs (AMD EPYC).", "r²SCAN+rVV10 search for the stack's spacing in VASP, on 2×2 k-points (75 atoms): 830 s on 60 vCPUs (AMD EPYC).", "r²SCAN+rVV10 relaxation of the stack in VASP, on 2×2 k-points (75 atoms): 1,046 s on 60 vCPUs (AMD EPYC).", "r²SCAN+rVV10 energy and dipole of the stack in VASP, on 2×2 k-points (75 atoms): 403 s on 60 vCPUs (Intel Xeon).", "r²SCAN+rVV10 energy and dipole of the stack's lower sheet in VASP, on 2×2 k-points (36 atoms): 304 s on 60 vCPUs (AMD EPYC).", "r²SCAN+rVV10 energy and dipole of the stack's upper sheet in VASP, on 2×2 k-points (39 atoms): 363 s on 60 vCPUs (AMD EPYC)."]}